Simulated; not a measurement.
{"formula": "Zr2Co3Ga4", "space_group": "Fmmm", "property": "relaxed structure and formation energy", "method": {"name": "r²SCAN", "program": "dft", "known_error": "On magnetic metals in our tests, it missed measured formation enthalpies by 0.08 eV per atom and volumes by 2% on average. Its competing phases and elements may have used any of our builds. Put on one zero, their energies agreed within 0.13 meV per atom in nine of ten, but about one magnetic run in fifty ended in another state."}, "notes": ["A learned potential took the relaxation's first steps, and DFT finished it. No distortion of lower symmetry was looked for, except any that an order of spins or orbitals brings, so the crystal may be unstable against one.", "The hull is built from a list of measured and predicted phases of these elements, in the same method. Most of those were relaxed by a learned potential and then loosely by DFT, which in a few left the potential's cell as it was.", "In our tests the cohesive energies of 22 transition metals missed by 0.4 eV per atom on average, and a compound carries its elements' errors in proportion.", "The states at the Fermi level are averaged over about 0.1 eV.", "A label such as Co1 counts that element's sites, in the structure's order.", "The formation energy is relative to ω-Zr (lower in r²SCAN than its usual form), ferromagnetic fcc Co (lower in r²SCAN than its usual form) and α-Ga.", "Our list of phases has no other structure of this formula, so none was compared.", "r²SCAN puts the magnetic metals Cr, Fe and Co too low in energy beside many of their compounds, so one that has been made can seem unstable, most of all where that element is among its competing phases. In our tests, the formation energies of CoSb, Co₂P, Zr₂Co, HfCo₂, FeGe, FeSi and Cr₃Si lay about 0.1 to 0.2 eV per atom above measured ones, but those of Pt's alloys with Cr or Fe (CrPt₃, FePt, FePt₃ and Fe₃Pt) lay about as far below.", "r²SCAN can give a metal moments that are too large, or that the real one lacks, and can choose the wrong order."], "caution": "Some of these results are doubtful; see the notes after them.", "values": {"formation_energy_eV_per_atom": -0.35, "energy_above_hull_meV_per_atom": 112, "cohesive_energy_eV_per_atom": 4.45, "band_gap_eV": 0.0, "states_at_fermi_level_per_eV_per_atom": 0.59, "unenhanced_sommerfeld_coefficient_mJ_per_K2_per_mol_of_atoms": 1.4, "density_g_per_cm3": 7.95, "volume_Å3_per_atom": 14.81, "magnetic_order": "antiferromagnetic", "kind_of_order_is_decided_in_this_method": true, "net_moment_μB_per_formula_unit": 0.0, "dimensions_of_bonding": 3, "is_polar": false, "nearest_neighbours_Å": {"Co–Ga": 2.44, "Zr–Co": 2.92}, "neighbours": {"Zr": "6 Co (4 at 2.92 and 2 at 2.94 Å), 8 Ga (2 at 2.95, 4 at 2.96 and 2 at 2.97 Å) and 1 Zr at 2.96 Å", "Co1": "4 Ga at 2.44 Å, 4 Co at 2.52 Å and 4 Zr at 2.94 Å [icosahedron]", "Co2": "4 Ga at 2.45 Å, 4 Co (2 at 2.52 and 2 at 2.54 Å) and 4 Zr at 2.92 Å [icosahedron]", "Ga": "3 Co (1 at 2.44 and 2 at 2.45 Å), 4 Ga (1 at 2.56, 1 at 2.90 and 2 at 2.92 Å) and 4 Zr (1 at 2.95, 2 at 2.96 and 1 at 2.97 Å)"}, "lowest_mixture_of_other_formulas": [{"formula": "ZrCoGa2", "space_group": "I4mm", "share_of_atoms": 0.642, "formation_energy_eV_per_atom": -0.514, "structure_is_from": "the Materials Project"}, {"formula": "Co2ZrGa", "space_group": "Fm-3m", "share_of_atoms": 0.198, "formation_energy_eV_per_atom": -0.434, "structure_is_from": "the Materials Project"}, {"formula": "ZrCo6Ga6", "space_group": "Immm", "share_of_atoms": 0.161, "formation_energy_eV_per_atom": -0.286, "structure_is_from": "Alexandria"}], "energy_above_that_mixture_meV_per_atom": 112}, "structure": {"cell": {"a": 5.072, "b": 8.709, "c": 12.073}, "sites": [["Zr", "8i", 0, 0, 0.3776], ["Co", "4a", 0, 0, 0], ["Co", "8e", 0.25, 0.25, 0], ["Ga", "16m", 0, 0.1665, 0.1628]], "relaxed_in": "r²SCAN", "before_relaxation": {"source": "a calculated one from the Alexandria database", "space_group": "Fmmm", "cell": {"a": 5.094, "b": 8.788, "c": 12.116}, "sites": [["Zr", "8i", 0, 0, 0.3785], ["Co", "4a", 0, 0, 0], ["Co", "8e", 0.25, 0.25, 0], ["Ga", "16m", 0, 0.1648, 0.163]]}}, "notes_on_the_results": {"notes": ["In its magnetic order, a distortion shifts atoms by up to 0.01 Å, which is averaged out in the structure that is given."]}, "run_times": {"relaxation_and_ground_state": ["The learned potential PET-OMat, first guess at the structure, which DFT may not use (9 atoms): 11 s on 4 vCPUs (AMD EPYC).", "r²SCAN single point, 7 runs (9 atoms): from 11 s (63 k-points, spin-polarised) to 30 s (384 k-points, spin-polarised, light settings) on 4 vCPUs (AMD EPYC), summing to 2.3 min.", "r²SCAN single point, 9 runs (spin-polarised): from 25 s (9 atoms, 384 k-points, light settings) to 61 s (18 atoms, 192 k-points, light settings) on 16 vCPUs, summing to 5.7 min.", "r²SCAN relaxation, 7 runs: from 10 s (9 atoms, 300 k-points, 5 steps) to 74 s (18 atoms, 360 k-points, spin-polarised, 4 steps) on 16 vCPUs, summing to 5.2 min.", "r²SCAN single point (18 atoms, 192 k-points, spin-polarised, light settings): 5.4 min on 16 vCPUs (AMD EPYC).", "r²SCAN single point with band energies (18 atoms, 360 k-points, bands at 160 k-points, spin-polarised): 78 s on 16 vCPUs (AMD EPYC).", "Together these used 4.9 vCPU-hours."]}}